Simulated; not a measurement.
{"fragment": "Hf(CH2)(CH3)Cp2", "formula": "HfC12H15", "abbreviations": {"Cp": "cyclopentadienyl, C5H5"}, "face": "HfSi(210)", "about": "Part of a network of reactions for the thermal atomic layer deposition of HfSi on itself. The slab was cut from the crystal at rev-vdW-DF2's lattice (a = 6.878, b = 3.778, c = 5.234 Å), and is 6.0 Å thick, with its lowest 42% of atoms held and Si outermost. In rev-vdW-DF2 it had the lowest surface energy of 39 endings of 9 low-index faces that aren't polar, each in its smallest cell, at chemical potentials midway between those of the film's equilibria with its two neighbouring solids. In rev-vdW-DF2's tests of this slab with Cl, CO and an adatom, a finer k-mesh than the energies' moved an energy of adsorption by up to 0.004 eV (0.2%), a wider cell (where the site was the same) by 0.009 eV (0.5%), and more held layers by 0.07 eV (4.1%), where the percentages are of those energies' mean size.", "method": "Plane-wave PAW DFT. rev-vdW-DF2 made the structures and vibrations, from starts that learned potentials proposed, and r²SCAN+rVV10, optB88-vdW and RPBE are single points on those structures. optB88-vdW is close kin to rev-vdW-DF2, so their agreement shows little, and RPBE has no dispersion, so it binds large fragments too weakly. A star marks what is adsorbed. Each fragment is alone in its cell on a clean face, where a film that grows is crowded and rough. Energies are electronic, with no zero-point energy unless they say so. The slab is Hf48Si48, with its lowest 40 atoms held, in a cell of 2.14 nm² by 25 Å, with a dipole correction. Its k-mesh is 2×2 shifted for structures and 2×2 shifted for energies, which are extrapolated from a Gaussian smearing of 0.2 eV. Each energy had a search for lower electronic states. rev-vdW-DF2's also tested for a magnet, and the other methods have spin only where it found one. Free molecules and solids were relaxed in rev-vdW-DF2 too, in cells and meshes of their own, and each method has one cutoff for them and the slab. Atoms count as bonded within 1.22 times the sum of their covalent radii plus 0.1 Å, and hollows of different stacking aren't told apart. Wavenumbers are with the slab held still, so by the reduced mass the stretch of a bond to one of its atoms is too low, by up to about half where that atom is much the lighter.", "search": "The learned potential PET-MAD relaxed 112 starts, which were made by docking it at random sites. It then tried 96 changes to the lowest. Another learned potential relaxed 144 more starts. DFT relaxed 4 of the proposed structures.", "known_errors": ["Against 9 binding energies of H, O and small molecules on Ru, Rh and Ir, derived from measurements, the mean absolute error was 0.33 eV (29% of the mean size) in rev-vdW-DF2, 0.49 (43%) in r²SCAN+rVV10, 0.33 (29%) in optB88-vdW and 0.29 (25%) in RPBE. In rev-vdW-DF2, all of them were too strong. RPBE's error is mostly that of NH₃ and two alkanes, which it binds too weakly or not at all. In rev-vdW-DF2, 7 differences between them of over 0.2 eV (0.61 on average) were 25% off, and 100% had the right sign. So rev-vdW-DF2 missed our pass mark (0.2 eV and 25%, with differences under 50% off and 85% right in sign). Trends between faces are barely tested. No measured case had a halogen, a precursor or a large ligand, or was on Mo or a compound.", "In all 26 whole reactions that were checked against tabulated enthalpies (of metal halides, carbonyls and RuO₄), all four methods put the way from the gaseous precursor to the film too far uphill, by a mean 1.6 to 1.9 eV a molecule (47% to 57% of the mean size). Their spread doesn't show this error, and how it's shared among the steps is unknown.", "A random 75 early fragments were searched again, about three times as hard and from another seed. In rev-vdW-DF2 that found a state over 0.1 eV lower (3% of a mean formation energy) in 6 of them, by at most 0.8 eV. The larger ones among them had had about 50 to 65 starts on PET-MAD, where later ones have 112."], "first_starts_that_became_something_else_on_PET-MAD": {"Hf(cyclo[CH(CH2)CHCHCHCH])(CH3)(Cp)*": 21, "Hf(C2H5)Cp2*": 12, "Hf(CH3)Cp2* + CH2*": 4, "Hf(CH2)(CH3)(Cp)* + (Cp)*": 4, "others": 3}, "formation_energy_eV": {"reaction": "Hf(solid) + 12 CH4(g) → Hf(CH2)(CH3)Cp2* + 16.5 H2(g)", "rev-vdW-DF2": 9.5, "r²SCAN+rVV10": 10.67, "optB88-vdW": 9.35, "RPBE": 13.24, "range": "3.89 eV, 36% of their mean size (1.32 eV without RPBE)", "signs": "agree"}, "in_rev-vdW-DF2": {"bonded": "Hf to 1 Hf and 1 Si; C to 2 Hf and 1 Si; H to 1 Hf (×4); C to 1 Hf", "bonds_to_the_slab_Å": {"Hf1–Si(s)": [2.83], "Hf1–Hf(s)": [3.71], "C2–Si(s)": [1.92], "C2–Hf(s)": [2.54, 2.61], "H3–Hf(s)": [2.3], "H4–Hf(s)": [2.29], "C5–Hf(s)": [2.45], "H6–Hf(s)": [2.19], "H7–Hf(s)": [2.25]}, "own_bonds_Å": {"Hf1–C2": 2.47, "Hf1–C5": 2.33, "Hf1–C9": 2.56, "Hf1–C11": 2.5, "C9–C11": 1.41, "Hf1–C13": 2.48, "C11–C13": 1.43, "Hf1–C15": 2.53, "C13–C15": 1.42, "Hf1–C17": 2.57, "C9–C17": 1.42, "C15–C17": 1.42, "Hf1–C19": 2.5, "Hf1–C21": 2.53, "C19–C21": 1.43, "Hf1–C23": 2.55, "C21–C23": 1.41, "Hf1–C25": 2.52, "C23–C25": 1.42, "Hf1–C27": 2.52, "C19–C27": 1.42, "C25–C27": 1.42}, "bader_charge_e": -0.94, "bader_charges_e": {"Hf1": 1.96, "C2": -1.22, "C5": -0.56, "C9": -0.13, "C11": -0.16, "C13": -0.15, "C15": -0.12, "C17": -0.17, "C19": -0.16, "C21": -0.15, "C23": -0.12, "C25": -0.15, "C27": -0.13}, "work_function_eV": {"clean": 4.4, "with_it": 3.64}, "d_band_centre_of_the_bonded_atoms_when_clean_eV": 1.4, "largest_move_of_a_slab_atom_Å": 0.22, "wavenumbers_cm-1": "37 42 61 66 72 82 98 141 155 227 243 248 267 276 284 298 322 331 356 415 508 520 533 592 596 599 602 607 612 729 779 796 800 809 811 816 829 833 838 839 867 890 899 900 916 994 1002 1006 1012 1037 1053 1056 1058 1120 1126 1131 1235 1246 1298 1358 1366 1368 1370 1420 1424 1425 1438 1441 1473 2652 2731 2740 2793 2967 3008 3061 3091 3124 3131 3133 3138 3143 3152 3154", "poses_and_their_eV_above_it_on_the_structures_mesh": [["Hf to 1 Hf and 1 Si; C to 2 Hf and 1 Si; H to 1 Hf (×4); C to 1 Hf", 0.0], ["Hf to 1 Hf and 1 Si; C to 1 Hf and 1 Si; C to 1 Hf; H to 1 Hf (×2)", 0.12], ["Hf to 2 Hf and 1 Si; C to 2 Hf; C to 1 Hf (×2); H to 1 Hf", 0.74]], "structure_Å": "Hf1 0.00 0.00 2.74; C2 -1.89 -0.17 1.17; H3 -2.49 -1.00 1.60; H4 -2.47 0.77 1.37; C5 2.22 0.47 2.22; H6 2.48 1.48 1.79; H7 2.81 -0.31 1.68; H8 2.77 0.55 3.18; C9 -0.77 -2.43 2.99; H10 -1.62 -2.84 2.45; C11 -0.80 -1.81 4.26; H12 -1.70 -1.62 4.86; C13 0.54 -1.51 4.64; H14 0.86 -1.06 5.57; C15 1.39 -1.93 3.59; H16 2.48 -1.87 3.58; C17 0.58 -2.49 2.57; H18 0.97 -3.01 1.69; C19 -1.67 1.53 3.80; H20 -2.72 1.25 3.80; C21 -1.01 2.32 2.82; H22 -1.47 2.69 1.90; C23 0.33 2.48 3.20; H24 1.09 3.04 2.65; C25 0.52 1.79 4.43; H26 1.45 1.73 5.00; C27 -0.73 1.24 4.82; H28 -0.92 0.67 5.72; Hf(s) 2.12 0.67 -0.22; Si(s) -0.41 -0.30 -0.05; Hf(s) -2.83 1.18 -0.86; Hf(s) -2.42 -2.05 -0.44"}, "run_times": ["a search for a fragment's poses with the learned potential PET-MAD (124 atoms): 1,498 s on 16 vCPUs (AMD EPYC).", "relaxations with a learned potential, and not DFT (124 atoms): 43 s on one shared H100.", "rev-vdW-DF2 relaxation of a slab, 5 runs (96 to 124 atoms): 89 to 1,548 s each on 16 vCPUs (AMD EPYC, Intel Xeon).", "rev-vdW-DF2 single point on a slab, with a search for lower electronic states, 3 runs (96 to 124 atoms): 130 to 369 s each on 16 vCPUs (AMD EPYC, Intel Xeon).", "r²SCAN+rVV10 single point on a slab, with a search for lower electronic states, 2 runs (96 to 124 atoms): 327 to 333 s each on 16 vCPUs (AMD EPYC, Intel Xeon).", "optB88-vdW single point on a slab, with a search for lower electronic states, 2 runs (96 to 124 atoms): 113 to 138 s each on 16 vCPUs (AMD EPYC, Intel Xeon).", "RPBE single point on a slab, with a search for lower electronic states, 2 runs (96 to 124 atoms): 66 to 104 s each on 16 vCPUs (AMD EPYC).", "rev-vdW-DF2 force constants of an adsorbate by finite differences in the DFT code, 5 runs (124 atoms): 1,470 to 4,173 s each on 16 vCPUs (AMD EPYC, Intel Xeon)."]}